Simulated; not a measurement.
{"formula": "K2Na4Be2O5", "space_group": "P4_2/mnm", "property": "point defect", "of": {"defect": "K on Na's site", "site": ["Na", "4d", 0, 0.5, 0.25]}, "method": {"name": "HSE06 supercell at one k-point, with the atoms held where r²SCAN left them after a search in PBEsol, and corrected for its size", "program": "VASP 6.6.1, with our DFT code for the band gap and the permittivities, and pydefect 0.10.1 for the correction"}, "notes": ["An electron that might trap itself beside it wasn't sought.", "The remaining notes are on the crystal's structure and ground state.", "The gap in r²SCAN is typically 20 to 30% too narrow, by our tests."], "caution": "Some of these results are doubtful; see the notes after them.", "structure": {"cell": {"a": 5.923, "c": 9.948}, "sites": [["K", "4f", 0.32, 0.32, 0], ["Na", "4d", 0, 0.5, 0.25], ["Na", "4e", 0, 0, 0.2256], ["Be", "4g", 0.1873, 0.8127, 0], ["O", "2a", 0, 0, 0], ["O", "8j", 0.2257, 0.2257, 0.3619]], "relaxed_in": "r²SCAN", "starting_structure": "a calculated one from the Materials Project"}, "values": {"stable_charges": null, "transition_levels": null}, "ground_state": {"method": "r²SCAN", "program": "our DFT code", "energy_above_hull_meV_per_atom": 0, "magnetic_order": "none"}, "notes_on_the_results": {"notes": ["Charges from +2 to −2 were calculated, in a supercell of 104 atoms whose images lie 11.8 Å apart. There, at one mean-value k-point, away from Γ, VASP relaxed 16 defect structures with PBEsol, and then, with r²SCAN, the best at each charge that the defect held. A relaxation stops, often at its first step in the second functional, once it is predicted to gain under 4 meV more in the first or 8 meV in the second, and that gain is counted. One that runs out of steps may have up to 50 meV left. The size correction (after Kumagai and Oba) uses a static permittivity of 6.4 to 7.3 by axis. Of two sites it is on the one that is lowest at a charge of 0, by 0.60 eV in PBEsol. Its other charges were started only there, and on another site its levels may differ.", "VASP then ran HSE06 on two of the defect's structures and on the perfect cell, with the atoms held. Those are the states that were stable in r²SCAN or might become so, and the hybrid hasn't tested any other charge. The valence-band top is the perfect cell's highest level, moved by r²SCAN's step from its k-point to the true top, and the gap of 4.1 eV is HSE06's by our DFT code.", "Its levels in HSE06 aren't settled, since the study in r²SCAN, with self-interaction taken out, traps a hole on it, and the hybrid binds it less than that study does, and by under 0.6 eV if at all, on a structure from that study.", "Counting from the valence-band top, the study from r²SCAN's energies, in the same gap, has (+1/0) at 0.70 eV. That study's energy at a charge of +1 isn't plain r²SCAN's, whose self-interaction tends to spread a carrier. The trapped hole's energy is taken from its orbital, as calculated in the same structure without that carrier. Not all of that study's levels are settled.", "These further numbers aren't settled. By HSE06's own states, at +1 and 0, (+1/0) lies 0.05 eV inside the valence band, and the charge is 0 throughout the gap."], "on_the_method": {"known_error": "This sort of defect wasn't checked systematically, but donors' levels deeper than 0.1 eV were 0.3 eV from measured ones on average, and anion vacancies' 0.5 eV."}}, "run_times": {"this_property": ["Our DFT code, r²SCAN single point (26 atoms, 36 k-points): 16 s on 4 vCPUs (Intel Xeon).", "Our DFT code, HSE06 single point with band energies (26 atoms, 18 k-points, bands at 1 k-point): 33 s on 16 vCPUs (AMD EPYC).", "Our DFT code, r²SCAN single point with band energies (26 atoms, 75 k-points, bands at 4 k-points): 12 s on 4 vCPUs (Intel Xeon).", "Our DFT code, r²SCAN DFPT Γ-point phonons, permittivity and Born charges with their ground state (26 atoms, 36 k-points, further k-points of its own for the field's response): 37 s on 16 vCPUs (AMD EPYC).", "pydefect, finite-size charge corrections, 15 runs: 2 to 5 s each on 4 vCPUs (AMD EPYC), summing to 41 s.", "Its runs, timed or not, include those on the perfect crystal, and the semilocal search for the defect's structures."]}}